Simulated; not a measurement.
{"formula": "MgV2O6", "space_group": "C2/m", "property": "point defect", "of": {"defect": "Si on V's site"}, "method": {"name": "HSE06 supercell at one k-point, with the atoms held where r²SCAN left them after a search in PBEsol, and corrected for its size", "program": "VASP 6.6.1, with our DFT code for the band gap and the permittivities, and pydefect 0.10.1 for the correction", "known_error": "Only two deep acceptors' levels were checked, which were 0.06 and 0.13 eV deeper than measured."}, "notes": ["Charges from +3 to −1 were calculated, in a supercell of 72 atoms whose images lie 9.7 Å apart. There, at one mean-value k-point, away from Γ, VASP relaxed 14 defect structures with PBEsol, and then, with r²SCAN, the best at each charge that the defect held. A relaxation stops, often at its first step in the second functional, once it is predicted to gain under 4 meV more in the first or 8 meV in the second, and that gain is counted. One that runs out of steps may have up to 50 meV left. The size correction (after Kumagai and Oba) uses a static permittivity of 8.1 to 19.4 by axis.", "The remaining notes are on the crystal's structure and ground state.", "A real form can lie above another if it is made at high pressure or temperature. DFT can also misrank two forms, as r²SCAN puts rutile above anatase, and hcp Co above bcc.", "In our tests on thirteen oxides of pentavalent V, the gap in r²SCAN was from 13% narrower than the measured one to 30% wider, and more often wider."], "caution": "Some of these results are doubtful; see the notes after them.", "structure": {"cell": {"a": 9.327, "b": 3.439, "c": 6.784, "beta": 111.58}, "sites": [["Mg", "2a", 0, 0, 0], ["V", "4i", 0.1952, 0, 0.6596], ["O", "4i", 0.0416, 0, 0.7267], ["O", "4i", 0.3085, 0, 0.4364], ["O", "4i", 0.3488, 0, 0.8853]], "relaxed_in": "r²SCAN", "starting_structure": "a measured one from the Crystallography Open Database"}, "values": {"stable_charges": null, "transition_levels": null}, "ground_state": {"method": "r²SCAN", "program": "our DFT code", "energy_above_hull_meV_per_atom": 13, "magnetic_order": "none"}, "notes_on_the_results": {"notes": ["VASP then ran HSE06 on five of the defect's structures and on the perfect cell, with the atoms held. Those are the states that were stable in r²SCAN or might become so, and the hybrid hasn't tested any other charge. The valence-band top is the perfect cell's highest level, moved by r²SCAN's step from its k-point to the true top, and the gap of 4.2 eV is HSE06's by our DFT code.", "Its levels in HSE06 aren't settled, since not every run finished soundly.", "Counting from the valence-band top, the study from r²SCAN's energies, in the same gap, has (+2/+1) at 1.11 eV; (+1/0) at 1.22 eV; (0/−1) at 1.61 eV.", "These further numbers aren't settled. By HSE06's own states, at +2, +1, 0 and −1, (+2/+1) lies 1.16 eV above the valence-band top, (+1/0) lies 1.50 eV above the valence-band top and (0/−1) lies 1.76 eV above the valence-band top.", "The remaining notes are on the crystal's structure and ground state.", "The crystal lies 13 meV per atom above another structure of this formula, one built by analogy with a form of NiV₂O₆, in space group C2/c."]}, "run_times": {"this_property": ["Our DFT code, r²SCAN single point (9 atoms, 108 k-points): 7 s on 4 vCPUs (AMD EPYC).", "Our DFT code, HSE06 single point with band energies (9 atoms, 108 k-points, bands at 6 k-points): 45 s on 16 vCPUs (AMD EPYC).", "Our DFT code, r²SCAN single point with band energies (9 atoms, 240 k-points, bands at 4 k-points): 8 s on 4 vCPUs (AMD EPYC).", "Our DFT code, r²SCAN DFPT Γ-point phonons, permittivity and Born charges with their ground state (9 atoms, 108 k-points, 108-point k-mesh for the density and further k-points of its own for the field's response): 13 s on 16 vCPUs (AMD EPYC).", "pydefect, finite-size charge corrections, 18 runs: 2 to 3 s each on 4 vCPUs, summing to 41 s.", "Its runs, timed or not, include those on the perfect crystal, and the semilocal search for the defect's structures."]}}